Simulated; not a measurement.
{"title": "Selective deposition: binding and first reactions of MoOCl₄ [tetrachlorooxomolybdenum] on bare Cu(100)", "notation": "A star marks what is bound to the surface.", "series": [{"series": "Selective deposition: MoOCl₄ [tetrachlorooxomolybdenum] on each surface", "what_changes": "the surface"}, {"series": "Selective deposition: each precursor on bare Cu(100)", "what_changes": "the precursor"}], "method": {"slab": "The slab was cut from the bulk crystal, with 4 atomic layers. The lowest 2 are held at the bulk's places. For this record DFT relaxed all but the 32 held atoms of the slab's 64 (Cu₆₄), in a periodic cell of 10.07 by 10.07 Å at 90° (1.01 nm²) that is 25 Å high.", "dft": "Plane-wave PAW DFT, with a cutoff of 540 eV (around which the plane waves fade out), a 4×4 mesh of k-points shifted from Γ by 0.5 and 0.5 of a step, Gaussian smearing of 0.2 eV and a dipole correction. Each gas is one molecule in a box, at the same cutoff. Structures were converged on r²SCAN+rVV10's own forces, to 0.03 eV/Å unless a doubt says otherwise, by our optimiser, in which a learned potential only chooses the next point. Each energy is then a single point with a search for lower electronic states, magnetic ones included. The values in optB88-vdW, rev-vdW-DF2 and RPBE are such single points on r²SCAN+rVV10's structures, and not those methods' own minima or saddles. RPBE has no dispersion term, so can put a state that dispersion binds, as it does a large adsorbed molecule, far too high.", "search_for_poses": "Poses of the whole molecule were proposed by the learned potential PET-MAD-S 1.6.0 and another learned potential, from 208 starts and by brief heating. DFT relaxed 6 of the lowest. The bound state is the lowest that stayed whole, of those and of the reactions' own starts, and a lower one may exist.", "search_for_reactions": "The sorts of reaction were chosen by rule, from the molecule's groups and the face's sites. Each was searched with the potential PET-MAD (PET-MAD-S 1.6, learned from r²SCAN without spin), with D3(BJ) added, from many docked starts at a few sites of each kind and from the lowest poses, by climbing from half-made bonds and by driving them. DFT followed the likeliest paths of the likeliest sorts, going by their tops and by how firmly their products are held. A product is its own path's, and a lower one may lie at another site. No barrier was searched for between the gas, the bound state and a path's own start. A lower path, or another reaction altogether, may exist.", "states": "All of these are r²SCAN+rVV10's, unless a key names another method. An atom's number is its place in the cell, and a bonded neighbour is any atom within about 1.3 times the sum of the covalent radii, which at a saddle can be a mere contact. Energies count from the surface before the step, with any arriving gas far away. An imaginary wavenumber is from DFT's curvature along a direction that the optimiser's model gave, so its size is a lower limit. Atoms' moments are Hirshfeld's. Where a molecule has no bound empty level, its LUMO is a state of its box. A d band's centre is taken from 10 eV below the Fermi level to 5 eV above. The dipole is the whole cell's, and is positive where its positive end is on top. Positions are those of the molecule and the atoms that hold it, with the vacuum along +z."}, "known_errors": ["This method's transition states missed our check against measurements: r²SCAN+rVV10 put 18 of 19, mostly of small molecules on silicon and metals, lower against the gas than experiments do, and was off by 0.38 eV on average (76% of their mean size, or 3.7 decades in a rate at 250 °C), and rev-vdW-DF2 by 0.30 eV (59%). A second check judged r²SCAN+rVV10's mean errors by pass marks that we fixed beforehand. Its measurements are mostly of small molecules, and its desorptions mostly of weakly bound ones, near 200 K. The 55 free-energy barriers to desorption from metals were 22% off, mostly too high, which passes, but is no better than guessing one value for all (rev-vdW-DF2 was 30% off, mostly too low, and misses). Without Au and Ag r²SCAN+rVV10's error is 32%, which would miss. The 31 on bare oxides and graphite were 18% off, which passes (rev-vdW-DF2 was 29% off, and misses). The 20 prefactors of desorption were 1.5 decades off, mostly too high, which only just passes, but is no better than guessing one value for all. The 16 free-energy barriers to a first reaction on metals were 26% off, mostly too low, which misses (rev-vdW-DF2 was 26% off, mostly too low, and misses). The 14 free-energy barriers to a layer's decomposition on metals were 51% off, mostly too high, which misses, and is no better than guessing one value for all (rev-vdW-DF2 was 50% off, and misses). The worst was four times too high, in a perfect layer that left its fragments no free site, and 3 more layers gave no value. The 10 chances that a precursor reacts at a collision were 4.2 decades off, too high in 8, which misses, and is no better than guessing one value for all (rev-vdW-DF2 was 4.0 decades off, too high in 8, and misses). About half of those references are our estimates from the dose that saturates a face, whereas the calculation is for its best site. The 12 chances that H₂ or CH₄ reacts at a collision with a metal were 1.6 decades off, too high in 12, which passes (rev-vdW-DF2 was 1.0 decades off, too high in 10, and passes). The 43 full layers' densities were 27% off, which misses. On metals the outcome was right for 42 of 43 molecules that react on heating, and 18 of 27 that leave whole, which misses. Another 5 of its slowest cases hadn't ended. No rate was checked for a precursor of Mo, Ru or Hf, on a native oxide, or for any precursor on a layer.", "In r²SCAN+rVV10, 39 bound states moved by 0.02 eV on average (1% of the binding), and by 0.2 eV at most. The tops of 34 fastest reactions moved by 0.11 eV (11% of the barrier): four were lower by 0.1 to 0.5 eV, and three were higher, the worst by 0.8 and 1.2 eV. Once a slower reaction's top fell by 0.5 eV, which made it the fastest. Both searches share their potentials and their rules for sites, so they can miss the same path.", "Outside the rates, energies are electronic ones, extrapolated to no smearing, with no zero-point, thermal or entropy terms and no spin–orbit coupling. They hold for this slab and coverage, and the slab's size wasn't varied for this case.", "The face is one ideal slab, without steps, defects or impurities other than any that its description names, and it carries one such molecule in each cell.", "These are calculated steps on ideal slabs, and no forecast of whether or where a film grows, even where the methods agree. A rule that we built on such steps called 22 of 50 published cases of selective deposition rightly (44%), where always saying “no selectivity” gets 25."], "doubts": ["Some of these results are doubtful; see the notes after them."], "binding": {"value": {"quantity": "adsorption energy, which is negative where it binds. With its sign turned it's the barrier to desorption, if none lies in the way of adsorption", "eV": {"r²SCAN+rVV10": -3.66, "optB88-vdW": -2.9, "rev-vdW-DF2": -2.81, "RPBE": -1.17}, "agreement": "The slab's 3 methods with dispersion agree on the sign, and span 0.85 eV, or 23% of r²SCAN+rVV10's value. RPBE, without dispersion, has the same sign as r²SCAN+rVV10."}, "relaxed_poses_above_the_lowest_in_r²SCAN+rVV10_eV": "0.00 (it reacted), 0.15 (it reacted), 0.23, 0.24, 0.38, 0.38. These are the relaxations' own energies, before any search for a lower magnetic state.", "held_by": "4 bonds between its Cl and the face's Cu", "shortest_distances_Å": {"its Cl to the face's Cu": 2.29}, "its_most_stretched_bond": "Mo–Cl, by 6%", "states": {"the surface alone": {"bonded_neighbours_Å": {"Cu49": "8 Cu at 2.49 to 2.52", "Cu53": "8 Cu at 2.49 to 2.52"}, "bader_charges_e": {"Cu49": -0.02, "Cu53": -0.02}, "work_function_eV": 4.66, "d_band_centres_from_the_fermi_level_eV": {"Cu49": -2.52, "Cu53": -2.52}, "dipole_e_Å": 0.01}, "the free molecule": {"bonded_neighbours_Å": {"Mo65": "O66 1.65, Cl70 2.29, Cl67 2.29, Cl69 2.29, Cl68 2.29", "Cl69": "Mo65 2.29", "Cl70": "Mo65 2.29"}, "bader_charges_e": {"Mo65": 2.39, "Cl69": -0.44, "Cl70": -0.44}, "homo_lumo_gap_eV": {"r²SCAN+rVV10": 1.66}}, "the bound molecule": {"bonded_neighbours_Å": {"Cu49": "Cl69 2.29, 8 Cu at 2.51 to 2.55", "Cu53": "Cl70 2.29, 8 Cu at 2.50 to 2.55", "Mo65": "O66 1.65, Cl69 2.42, Cl67 2.42, Cl70 2.42, Cl68 2.42", "Cl69": "Cu49 2.29, Mo65 2.42", "Cl70": "Cu53 2.29, Mo65 2.42"}, "bader_charges_e": {"Cu49": 0.13, "Cu53": 0.13, "Mo65": 1.97, "Cl69": -0.57, "Cl70": -0.57, "sum over the atoms from the gas": -1.01}, "moments_muB": {"cell": 0.28, "Cu49": 0.0, "Cu53": 0.0, "Mo65": 0.27, "Cl69": 0.02, "Cl70": 0.02}, "work_function_eV": 5.13, "dipole_e_Å": -0.3}}, "vibrations": {"method": "r²SCAN+rVV10, harmonic, with imaginary wavenumbers written as negative", "moving_atoms": "Cl4MoO", "zero_point_energy_less_the_reactants_eV": 0.01, "wavenumbers_per_cm": [1051, 307, 307, 272, 250, 214, 214, 209, 197, 182, 182, 157, 125, 125, 78, 37, 19, 19]}, "positions_Å": "Cu49 5.01 5.05 11.38; Cu52 5.02 2.50 11.38; Cu53 7.57 5.06 11.38; Cu56 7.57 2.51 11.37; Mo65 6.33 3.73 14.20; O66 6.34 3.72 15.85; Cl67 4.66 2.09 13.60; Cl68 7.97 2.06 13.58; Cl69 4.68 5.40 13.62; Cl70 8.00 5.38 13.60"}, "reactions": [{"sort": "scission of its Mo–Cl bond", "equation": "MoOCl₄ → MoOCl₃* + Cl*", "reacting_bonds": {"where_the_path's_search_began": "over one Cu atom", "bonds_to_break": ["Mo65–Cl68"], "pairs_that_the_search_drew_together": ["Mo65–Cu53", "Cl68–Cu53"]}, "outcome": "No barrier was found along this path. DFT followed it downhill to the reacted state. It starts 0.84 eV below the reactants apart, with the gas's nearest atom 3.4 Å from one of the surface's.", "values": [{"quantity": "reaction energy with all the products on the surface, from the reactants apart", "eV": {"r²SCAN+rVV10": -3.82, "optB88-vdW": -2.83, "rev-vdW-DF2": -2.78, "RPBE": -1.14}, "agreement": "The slab's 3 methods with dispersion agree on the sign, and span 1.04 eV, or 27% of r²SCAN+rVV10's value. RPBE, without dispersion, has the same sign as r²SCAN+rVV10."}], "states": [{"state": "the path's start", "is": "no minimum, but the point from which DFT's free relaxation began, as the potential's search placed it", "energy_eV": -0.84, "lengths_Å": {"Mo65–Cl68": 2.36, "Mo65–Cu53": 4.45, "Cl68–Cu53": 3.44}}, {"state": "the path's end", "is": "a minimum", "energy_eV": -3.82, "lengths_Å": {"Mo65–Cl68": 3.48, "Mo65–Cu53": 2.71, "Cl68–Cu53": 2.47}, "bonded_neighbours_Å": {"Cu53": "8 Cu at 2.46 to 2.60, Cl68 2.47, Mo65 2.71", "Mo65": "O66 1.71, Cl69 2.30, Cl67 2.42, Cl70 2.43, Cu53 2.71, Cu57 2.89, Cu56 2.90, Cu60 2.95", "Cl68": "Cu49 2.45, Cu50 2.46, Cu54 2.46, Cu53 2.47"}, "bader_charges_e": {"Cu53": 0.06, "Mo65": 1.77, "Cl68": -0.56, "sum over the atoms from the gas": -1.26}, "moments_muB": {"cell": 1.03, "Cu53": 0.02, "Mo65": 0.83, "Cl68": 0.0}, "work_function_eV": 5.31, "dipole_e_Å": -0.39, "other_bonds_since_the_reactants": "Cu49–Cl68, Cu50–Cl68, Cu54–Cl68, Cu56–Mo65, Cu56–Cl67, Cu57–Mo65, Cu57–Cl70, Cu60–Mo65 and 1 more formed"}], "positions_Å": {"the path's end": "Cu49 5.01 5.02 11.34; Cu50 5.00 7.59 11.35; Cu53 7.60 4.98 11.40; Cu54 7.56 7.58 11.34; Cu56 7.53 2.49 11.38; Cu57 10.10 5.06 11.37; Cu60 10.11 2.48 11.44; Mo65 8.71 3.89 13.62; O66 9.92 2.70 13.42; Cl67 6.75 2.47 13.57; Cl68 6.28 6.31 13.01; Cl69 8.07 4.55 15.73; Cl70 10.11 5.87 13.55"}}], "other_sorts_that_were_searched": [{"sort": "scission of its Mo–O bond", "equation": "MoOCl₄ → MoCl₄* + O*", "outcome": "The potential ranked it behind those above, so DFT didn't follow it."}], "rates": {"about": "Rates are by transition-state theory, from each named method's energies on r²SCAN+rVV10's structures, with a value for each temperature. The spread is the range of the methods' logarithms. rev-vdW-DF2 and optB88-vdW are close kin, so their agreement shows little. Gases are ideal, with their translation, rigid rotation, symmetry number and spin. Calculated vibrations are r²SCAN+rVV10's harmonic ones, of the whole molecule and of the surface's light atoms that it engages. A small imaginary one counts as real, and any under 50 cm⁻¹ is raised to that. Every site is taken to cover 0.2 nm², to match the calculated one, to ignore its neighbours and to trap each molecule that strikes it while it's empty. Desorption follows from that by detailed balance. “At once” marks a constant over kT/h, about 10¹³ s⁻¹, where this theory fails and no spread is given. A reaction's rate is how fast an unreacted site is converted for good, if that were its only reaction. A product can fall back until its by-product leaves, or until a further step uses it up, which is assumed to take a second. Only the time that a site spends unreacted is counted, so a rate can exceed that step's. A reaction with no barrier, whose product lies below the bound molecule, is taken straight from the gas, with no wait as that molecule, so its rate is an upper limit. The rate includes the wait for a molecule, so it can't exceed the collisions, and methods that all reach that limit may still differ on the barrier. Tunnelling, other conformers and a weakly bound molecule's free gliding are left out, so the spread isn't the whole error. These are single steps on an ideal face, and not rates of growth.", "celsius": [150, 250, 350, 450], "gas_pressure_Pa": 10, "log10_collisions_with_a_site_per_second": [4.2, 4.2, 4.1, 4.1], "the_whole_molecule": {"vibrations": "calculated", "entropy_of_adsorption_J_per_mol_K_at_250_C_and_1_bar": -181, "desorption": {"log10_prefactor_per_second_at_250_C": 17.4, "arrhenius_activation_energy_eV_at_250_C": {"r²SCAN+rVV10": 3.55, "rev-vdW-DF2": 2.7, "optB88-vdW": 2.79}, "log10_rate_constant_per_second": {"r²SCAN+rVV10": [-24.9, -16.8, -11.3, -7.4], "rev-vdW-DF2": [-14.7, -8.6, -4.4, -1.4], "optB88-vdW": [-15.8, -9.5, -5.2, -2.1], "spread": [10.2, 8.2, 6.9, 6.0]}}, "log10_share_of_sites_taken_if_it_did_not_react": {"r²SCAN+rVV10": [0.0, 0.0, 0.0, 0.0], "rev-vdW-DF2": [0.0, 0.0, 0.0, 0.0], "optB88-vdW": [0.0, 0.0, 0.0, 0.0], "spread": [0.0, 0.0, 0.0, 0.0]}}, "reactions": [{"equation": "MoOCl₄ → MoOCl₃* + Cl*", "note": "No barrier was found on the path to its product, so its rate is an upper limit.", "vibrations": "calculated", "log10_chance_that_a_colliding_molecule_reacts_before_it_leaves": {"r²SCAN+rVV10": [0.0, 0.0, 0.0, 0.0], "rev-vdW-DF2": [0.0, 0.0, 0.0, 0.0], "optB88-vdW": [0.0, 0.0, 0.0, 0.0], "spread": [0.0, 0.0, 0.0, 0.0]}, "log10_rate_per_site_per_second": {"r²SCAN+rVV10": [4.2, 4.2, 4.1, 4.1], "rev-vdW-DF2": [4.2, 4.2, 4.1, 4.1], "optB88-vdW": [4.2, 4.2, 4.1, 4.1], "spread": [0.0, 0.0, 0.0, 0.0]}}]}, "notes_on_the_results": {"doubts": ["The single point of the bound molecule has a force of 0.10 eV/Å, where the run that made its structure had 0.02. That run had no spin, and the single point has moments."]}, "run_times": ["placing of the adsorbate's starts, by geometry alone: 3 s on 4 vCPUs (AMD EPYC).", "relaxations with a learned potential, and not DFT, 2 runs (70 atoms): 2 to 16 s each on one shared H100.", "anneals by molecular dynamics, and relaxations with a learned potential, and not DFT, 2 runs (70 atoms): 29 to 38 s each on one shared H100.", "search for poses with the learned potential PET-MAD-S 1.6.0 and D3 (70 atoms): 904 s on 16 vCPUs (AMD EPYC).", "r²SCAN+rVV10 relaxation, with the learned potential PET-MAD choosing the steps, 7 runs (64 to 70 atoms): 139 to 2,945 s each on 16 vCPUs (AMD EPYC, Intel Xeon).", "r²SCAN+rVV10 single point, with a search for lower electronic states, 4 runs (64 to 70 atoms): 576 to 3,960 s each on 16 vCPUs (AMD EPYC, Intel Xeon).", "r²SCAN+rVV10 relaxation of a molecule in the DFT code, with the learned potential PET-MAD choosing the steps (6 atoms): 19 s on 8 vCPUs (AMD EPYC).", "r²SCAN+rVV10 single point of a molecule in the DFT code, with a search for lower electronic states (6 atoms): 23 s on 8 vCPUs (AMD EPYC).", "search for the step's paths with the learned potential PET-MAD and D3(BJ), 2 runs (70 atoms): 2,606 to 7,288 s each on 16 vCPUs (AMD EPYC).", "r²SCAN+rVV10 search for saddles and their ends in the DFT code, with the learned potential PET-MAD choosing the steps, 2 runs (70 atoms): 998 to 1,887 s each on 32 vCPUs (AMD EPYC).", "r²SCAN+rVV10 single point, with a search for lower electronic states, 2 runs (70 atoms): 418 to 742 s each on 32 vCPUs (AMD EPYC, Intel Xeon).", "rev-vdW-DF2 single point of a molecule in the DFT code, with a search for lower electronic states (6 atoms): 56 s on 8 vCPUs (Intel Xeon).", "optB88-vdW single point of a molecule in the DFT code, with a search for lower electronic states (6 atoms): 19 s on 8 vCPUs (AMD EPYC).", "RPBE single point of a molecule in the DFT code, with a search for lower electronic states (6 atoms): 34 s on 8 vCPUs (Intel Xeon).", "rev-vdW-DF2 single point, with a search for lower electronic states (64 atoms): 460 s on 16 vCPUs (AMD EPYC).", "optB88-vdW single point, with a search for lower electronic states (64 atoms): 460 s on 16 vCPUs (AMD EPYC).", "RPBE single point, with a search for lower electronic states (64 atoms): 523 s on 16 vCPUs (Intel Xeon).", "rev-vdW-DF2 single point, with a search for lower electronic states, 2 runs (70 atoms): 356 to 1,010 s each on 32 vCPUs (AMD EPYC, Intel Xeon).", "optB88-vdW single point, with a search for lower electronic states, 2 runs (70 atoms): 405 to 550 s each on 32 vCPUs (Intel Xeon).", "RPBE single point, with a search for lower electronic states, 2 runs (70 atoms): 402 to 743 s each on 32 vCPUs (Intel Xeon).", "r²SCAN+rVV10 force constants by finite differences in the DFT code (70 atoms): 6,835 s on 16 vCPUs (Intel Xeon).", "r²SCAN+rVV10 force constants by finite differences in the DFT code (6 atoms): 155 s on 8 vCPUs (AMD EPYC).", "r²SCAN+rVV10 force constants by finite differences in the DFT code (70 atoms): 3,690 s on 32 vCPUs (AMD EPYC)."]}